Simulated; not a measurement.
{"material": "amorphous Sc₀.₈Ta₀.₂O₁.₇ on InAs", "family": "amorphous insulators on silicon, germanium and other cubic channels", "design": {"channel": "InAs", "host": "Sc", "guest": "Ta", "share": 0.2, "nitrogen": 0}, "what": "one periodic stack of amorphous Sc₀.₈Ta₀.₂O₁.₇ and InAs(001), with two interfaces", "formula": "In48Sc48Ta12As40O114", "method": "A stack is periodic, with two abrupt interfaces on InAs(001), and has no native oxide, interlayer, hydrogen or fixed charge. Both of the channel's faces end in In. The insulator has just enough extra anions to take the electrons of the faces' cut bonds. The insulator was melted and quenched between the faces by the learned potential PET-MAD, with every mass set to 25 u, under restraints that keep the channel whole, its back bonds free of anions, the anions apart and the film unpolarised. Then r²SCAN relaxed it for up to about eight steps at one k-point, with the channel's inner planes held, and lined up the two sides by the potentials at their atoms. The insulator's edges are medians over 5 cells of the glass alone, which PET-MAD quenched and r²SCAN relaxed. They are from PBE0 with 1/ε∞ of exact exchange, in one snapshot of PET-MAD's zero-point and 300 K vibrations. The channel's edges are HSE06's at r²SCAN's lattice, with the valence edge raised as spin–orbit coupling raises r²SCAN's. The code is our DFT code, but for the channel's lattice and spin–orbit shift and the glass's ε∞, which are VASP's.", "check_against_measurements": {"summary": "This method failed its check, against internal photoemission from one group on 12 channels and photoemission from seven groups on silicon. Between channels, a change in the insulator's conduction edge over the channel's valence edge was 0.68 eV off (root mean square), where 0.5 was allowed and predicting no change gives 0.70. A change of insulator was 0.69 eV off for electrons, against 0.64, and 0.87 for holes, against 0.92. Without silica, both were about twice as far off as predicting no change. Against internal photoemission, the conduction edges of insulators other than silica lay 0.5 eV too low on silicon, on average, and 0.5 eV too high on germanium. Barriers for holes were 0.7 eV too high on average, and Al₂O₃'s and HfO₂'s on silicon 0.9 to 2.3 eV too high. Nine of the alloy channels weren't compared, SiGe among them. The channel's gap, which the barrier for electrons subtracts, is unchecked, as are the density, the permittivity and the bonds.", "properties": {}}, "caveats": ["The potential feels no long-range field, and it sets where the ions near the interface end up, and so the interface's dipole. Melting eight pairs again in r²SCAN moved their mean barriers by up to 0.7 eV, and the standard errors leave that out.", "A stack has a gap if r²SCAN gives it over 0.3 eV at its one k-point. The others are averaged in, and the mean is unsound if they are the majority.", "By our own rule, a cell is partly crystallised if its cations' strongest Bragg peak is over half a perfect crystal's. Glassy ones have 0.15 to 0.4 of it, and some lie between.", "The hybrid's gaps of these glasses can miss those of real films by about 2 eV either way. Silica's is 9.9 eV against a measured 8.9 (Afanas'ev and Stesmans, 2000)."], "this_stack": {"electron_barrier_ev": 3.263, "hole_barrier_ev": 2.306, "r2scan_gap_at_one_k_point_ev": 1.183}, "mean_of_all_stacks": {"electron_barrier_ev": 3.266, "hole_barrier_ev": 2.305, "percent_with_a_gap": 100.0}, "partly_crystallised": false, "strongest_bragg_peak_of_the_cations": 0.253, "mean_atom_of_the_channel_faces": {"bonds_to_insulator_anions": 2.312, "bonds_to_insulator_cations": 0.188, "bonds_along_the_face": 0.0, "share_with_under_four_bonds": 0.0}, "largest_force_left_ev_angstrom": 0.111, "quench_ps": 13.8, "structure_from_learned_potential": {"lattice_angstrom": [[12.219, 0.0, 0.0], [0.0, 12.219, 0.0], [0.0, 0.0, 33.093]], "sites_fractional": [["In", 0.9893, 0.0025, 0.4675], ["In", 0.196, 0.2193, 0.4668], ["In", 0.9732, 0.4368, 0.4811], ["In", 0.2825, 0.7774, 0.4615], ["In", 0.4662, 0.0047, 0.4569], ["In", 0.7462, 0.2795, 0.4561], ["In", 0.5421, 0.5366, 0.462], ["In", 0.7411, 0.7685, 0.4633], ["As", 0.1112, 0.3772, 0.4219], ["As", 0.35, 0.1373, 0.4156], ["As", 0.1243, 0.8809, 0.42], ["As", 0.3866, 0.6314, 0.4177], ["As", 0.6177, 0.3888, 0.4108], ["As", 0.8729, 0.1336, 0.4185], ["As", 0.6163, 0.8889, 0.4154], ["As", 0.8798, 0.629, 0.4231], ["In", 0.9985, 0.2517, 0.3698], ["In", 0.244, 0.9971, 0.3688], ["In", 0.9977, 0.7476, 0.3727], ["In", 0.2517, 0.5031, 0.3724], ["In", 0.4949, 0.2491, 0.3691], ["In", 0.7525, 0.0044, 0.3701], ["In", 0.5041, 0.7542, 0.3683], ["In", 0.7618, 0.5147, 0.3704], ["As", 0.125, 0.125, 0.3231], ["As", 0.375, 0.375, 0.3231], ["As", 0.125, 0.625, 0.3231], ["As", 0.375, 0.875, 0.3231], ["As", 0.625, 0.125, 0.3231], ["As", 0.875, 0.375, 0.3231], ["As", 0.625, 0.625, 0.3231], ["As", 0.875, 0.875, 0.3231], ["In", 0.0, 0.0, 0.2769], ["In", 0.25, 0.25, 0.2769], ["In", 0.0, 0.5, 0.2769], ["In", 0.25, 0.75, 0.2769], ["In", 0.5, 0.0, 0.2769], ["In", 0.75, 0.25, 0.2769], ["In", 0.5, 0.5, 0.2769], ["In", 0.75, 0.75, 0.2769], ["As", 0.125, 0.375, 0.2308], ["As", 0.375, 0.125, 0.2308], ["As", 0.125, 0.875, 0.2308], ["As", 0.375, 0.625, 0.2308], ["As", 0.625, 0.375, 0.2308], ["As", 0.875, 0.125, 0.2308], ["As", 0.625, 0.875, 0.2308], ["As", 0.875, 0.625, 0.2308], ["In", 0.0, 0.25, 0.1846], ["In", 0.25, 0.0, 0.1846], ["In", 0.0, 0.75, 0.1846], ["In", 0.25, 0.5, 0.1846], ["In", 0.5, 0.25, 0.1846], ["In", 0.75, 0.0, 0.1846], ["In", 0.5, 0.75, 0.1846], ["In", 0.75, 0.5, 0.1846], ["As", 0.125, 0.125, 0.1385], ["As", 0.375, 0.375, 0.1385], ["As", 0.125, 0.625, 0.1385], ["As", 0.375, 0.875, 0.1385], ["As", 0.625, 0.125, 0.1385], ["As", 0.875, 0.375, 0.1385], ["As", 0.625, 0.625, 0.1385], ["As", 0.875, 0.875, 0.1385], ["In", 0.9954, 0.0045, 0.0936], ["In", 0.2483, 0.2557, 0.0889], ["In", 0.0062, 0.4916, 0.0911], ["In", 0.2528, 0.7438, 0.0932], ["In", 0.4976, 0.0039, 0.0934], ["In", 0.749, 0.2573, 0.0902], ["In", 0.5039, 0.4968, 0.09], ["In", 0.7495, 0.7467, 0.0928], ["As", 0.1141, 0.3664, 0.0378], ["As", 0.3874, 0.135, 0.0455], ["As", 0.1283, 0.8783, 0.0499], ["As", 0.3677, 0.616, 0.0434], ["As", 0.6426, 0.3922, 0.0391], ["As", 0.8613, 0.1155, 0.0433], ["As", 0.6181, 0.8708, 0.0492], ["As", 0.8743, 0.6171, 0.0473], ["In", 0.0245, 0.1723, 0.997], ["In", 0.2685, 0.9883, 0.0054], ["In", 0.9695, 0.7804, 0.0121], ["In", 0.2279, 0.5117, 0.9927], ["In", 0.5291, 0.2474, 0.9985], ["In", 0.7237, 0.9925, 0.9963], ["In", 0.4839, 0.7627, 0.003], ["In", 0.784, 0.5121, 0.9843], ["O", 0.6687, 0.9124, 0.9416], ["Sc", 0.7424, 0.9803, 0.6917], ["O", 0.1278, 0.1624, 0.6704], ["O", 0.4494, 0.7083, 0.9451], ["Sc", 0.3254, 0.5283, 0.726], ["O", 0.566, 0.2558, 0.7445], ["Sc", 0.6206, 0.7992, 0.6205], ["O", 0.4899, 0.8549, 0.5896], ["Ta", 0.2242, 0.1158, 0.6264], ["O", 0.489, 0.4535, 0.8279], ["O", 0.8212, 0.1041, 0.6633], ["Ta", 0.9942, 0.4853, 0.6596], ["O", 0.2404, 0.2782, 0.7288], ["Sc", 0.1271, 0.0274, 0.8234], ["O", 0.997, 0.0638, 0.9432], ["O", 0.1758, 0.6782, 0.4955], ["Sc", 0.4957, 0.9744, 0.7132], ["Sc", 0.3491, 0.7578, 0.7507], ["O", 0.676, 0.9452, 0.8208], ["O", 0.608, 0.1114, 0.9703], ["O", 0.2514, 0.7348, 0.64], ["O", 0.5113, 0.7208, 0.6501], ["Ta", 0.3334, 0.453, 0.8122], ["Ta", 0.2135, 0.3712, 0.888], ["Sc", 0.7403, 0.5992, 0.8781], ["O", 0.7142, 0.3384, 0.6592], ["Ta", 0.7877, 0.9402, 0.543], ["O", 0.543, 0.4804, 0.613], ["Sc", 0.5911, 0.3141, 0.8036], ["Sc", 0.4942, 0.9999, 0.9377], ["Sc", 0.0785, 0.1036, 0.725], ["Sc", 0.9789, 0.5186, 0.8358], ["O", 0.0916, 0.6092, 0.6678], ["Sc", 0.1361, 0.3391, 0.7689], ["Sc", 0.1937, 0.0834, 0.925], ["O", 0.9948, 0.8042, 0.6385], ["O", 0.9294, 0.2415, 0.5955], ["O", 0.6089, 0.9246, 0.6646], ["O", 0.0984, 0.1075, 0.4992], ["Sc", 0.6696, 0.9558, 0.8805], ["O", 0.2078, 0.4916, 0.7701], ["O", 0.76, 0.4346, 0.572], ["O", 0.8083, 0.4122, 0.4933], ["Sc", 0.8225, 0.6965, 0.7232], ["Sc", 0.0463, 0.6225, 0.921], ["O", 0.3572, 0.6066, 0.7997], ["O", 0.7142, 0.1856, 0.8044], ["O", 0.1807, 0.0921, 0.7718], ["O", 0.359, 0.0869, 0.9234], ["Sc", 0.4088, 0.8789, 0.8334], ["O", 0.7596, 0.6378, 0.9427], ["O", 0.1321, 0.6079, 0.5774], ["O", 0.4691, 0.1782, 0.811], ["O", 0.5233, 0.7493, 0.8214], ["O", 0.3202, 0.4553, 0.586], ["O", 0.6457, 0.0251, 0.7354], ["O", 0.6707, 0.71, 0.7491], ["O", 0.3218, 0.2421, 0.6501], ["Sc", 0.3795, 0.8336, 0.64], ["Sc", 0.5214, 0.7237, 0.8892], ["Sc", 0.349, 0.0865, 0.7806], ["O", 0.7246, 0.6531, 0.5875], ["Sc", 0.076, 0.5841, 0.7466], ["O", 0.6276, 0.4502, 0.7653], ["Sc", 0.5246, 0.9074, 0.5354], ["O", 0.1119, 0.7551, 0.8824], ["O", 0.5803, 0.5677, 0.8928], ["O", 0.3454, 0.7533, 0.8768], ["O", 0.9107, 0.5461, 0.7135], ["O", 0.3983, 0.8997, 0.9769], ["O", 0.8446, 0.8723, 0.9869], ["O", 0.4582, 0.9597, 0.7795], ["Sc", 0.8655, 0.1666, 0.7828], ["O", 0.9597, 0.1108, 0.8331], ["O", 0.0933, 0.0074, 0.8814], ["Ta", 0.6466, 0.3692, 0.7147], ["Sc", 0.5517, 0.5886, 0.7922], ["Sc", 0.5989, 0.1671, 0.5512], ["Sc", 0.1896, 0.3276, 0.6735], ["O", 0.9219, 0.3432, 0.6692], ["O", 0.984, 0.3013, 0.5227], ["O", 0.403, 0.1038, 0.7226], ["O", 0.0691, 0.6475, 0.8103], ["O", 0.8663, 0.7848, 0.7903], ["O", 0.5082, 0.0633, 0.5146], ["Sc", 0.7679, 0.5603, 0.5349], ["O", 0.9771, 0.7486, 0.9484], ["O", 0.1774, 0.2244, 0.8938], ["O", 0.2814, 0.8152, 0.8021], ["O", 0.9905, 0.4465, 0.7836], ["O", 0.914, 0.0324, 0.5524], ["O", 0.459, 0.6292, 0.7342], ["Sc", 0.9182, 0.3806, 0.7324], ["O", 0.035, 0.8145, 0.5496], ["O", 0.7456, 0.7204, 0.6667], ["Ta", 0.9299, 0.0782, 0.8897], ["O", 0.8889, 0.5501, 0.6266], ["O", 0.9174, 0.6465, 0.872], ["Sc", 0.6552, 0.2169, 0.9133], ["O", 0.925, 0.0397, 0.7501], ["Sc", 0.2211, 0.5657, 0.626], ["O", 0.4061, 0.8672, 0.4914], ["O", 0.0043, 0.7354, 0.7295], ["O", 0.8381, 0.8652, 0.7167], ["O", 0.6685, 0.6194, 0.491], ["O", 0.0003, 0.24, 0.7539], ["O", 0.3138, 0.9925, 0.6317], ["O", 0.2259, 0.6736, 0.7275], ["O", 0.2021, 0.2004, 0.5801], ["O", 0.1811, 0.1273, 0.9833], ["Sc", 0.5882, 0.6602, 0.6978], ["Ta", 0.9045, 0.3847, 0.9119], ["O", 0.6989, 0.6141, 0.8209], ["O", 0.7195, 0.2177, 0.593], ["O", 0.8228, 0.857, 0.5894], ["O", 0.2193, 0.3363, 0.8221], ["O", 0.9422, 0.5867, 0.5217], ["O", 0.3054, 0.4678, 0.6698], ["O", 0.0582, 0.4441, 0.8831], ["Ta", 0.9679, 0.8832, 0.7504], ["O", 0.0832, 0.9289, 0.7142], ["Sc", 0.4301, 0.3851, 0.6309], ["Sc", 0.296, 0.7694, 0.9344], ["Sc", 0.854, 0.71, 0.6223], ["O", 0.7771, 0.0927, 0.8969], ["O", 0.111, 0.4255, 0.6297], ["Sc", 0.8019, 0.7964, 0.9339], ["O", 0.5365, 0.3132, 0.9402], ["O", 0.307, 0.038, 0.8393], ["Ta", 0.3803, 0.3779, 0.5422], ["O", 0.2389, 0.4155, 0.9404], ["O", 0.4675, 0.4666, 0.5113], ["O", 0.6729, 0.8422, 0.5189], ["O", 0.9548, 0.4933, 0.9501], ["Sc", 0.0492, 0.1702, 0.5562], ["O", 0.3693, 0.3333, 0.8762], ["O", 0.2831, 0.3104, 0.5081], ["O", 0.0956, 0.0371, 0.6043], ["O", 0.7777, 0.3605, 0.9431], ["O", 0.6229, 0.3166, 0.8666], ["O", 0.8561, 0.9044, 0.4895], ["O", 0.6633, 0.5194, 0.6901], ["Sc", 0.1183, 0.7699, 0.6782], ["O", 0.3892, 0.8536, 0.7033], ["Sc", 0.4077, 0.2661, 0.7173], ["O", 0.5572, 0.0997, 0.8885], ["Sc", 0.4052, 0.1601, 0.8701], ["Sc", 0.2349, 0.6855, 0.8371], ["O", 0.0827, 0.425, 0.7113], ["O", 0.7016, 0.7737, 0.8782], ["O", 0.9439, 0.2396, 0.9029], ["O", 0.506, 0.3594, 0.6841], ["O", 0.6659, 0.0147, 0.5633], ["Sc", 0.6924, 0.4965, 0.6243], ["O", 0.1982, 0.9097, 0.9461], ["O", 0.7082, 0.2175, 0.5125], ["O", 0.0466, 0.8967, 0.8022], ["Sc", 0.606, 0.0682, 0.7909], ["Sc", 0.9772, 0.7706, 0.8371], ["Sc", 0.9953, 0.9173, 0.5943], ["O", 0.4705, 0.2788, 0.57], ["O", 0.7803, 0.3015, 0.7379], ["Ta", 0.0695, 0.6735, 0.5345], ["Sc", 0.6956, 0.7781, 0.8084], ["O", 0.2548, 0.521, 0.8601], ["O", 0.3926, 0.4009, 0.7605], ["O", 0.5042, 0.8981, 0.887], ["Ta", 0.8197, 0.2362, 0.6362], ["O", 0.8402, 0.4481, 0.8665], ["Sc", 0.8246, 0.3025, 0.5467], ["Sc", 0.5161, 0.4165, 0.8914], ["O", 0.1888, 0.6447, 0.9536], ["O", 0.9012, 0.9091, 0.8901], ["Sc", 0.0547, 0.8778, 0.9197]]}, "structure_after_r2scan": {"lattice_angstrom": [[12.219, 0.0, 0.0], [0.0, 12.219, 0.0], [0.0, 0.0, 33.093]], "sites_fractional": [["In", 0.9934, 0.9927, 0.4679], ["In", 0.2005, 0.2096, 0.4671], ["In", 0.9854, 0.4204, 0.4825], ["In", 0.2873, 0.7726, 0.4608], ["In", 0.4725, 0.9985, 0.4572], ["In", 0.7506, 0.2731, 0.4561], ["In", 0.5472, 0.5303, 0.4621], ["In", 0.748, 0.7585, 0.4633], ["As", 0.117, 0.3698, 0.4218], ["As", 0.3552, 0.1322, 0.4162], ["As", 0.1274, 0.8748, 0.4197], ["As", 0.3912, 0.6264, 0.4175], ["As", 0.622, 0.3836, 0.4107], ["As", 0.8764, 0.1267, 0.4188], ["As", 0.6216, 0.8832, 0.4162], ["As", 0.8859, 0.6226, 0.4233], ["In", 0.9979, 0.2497, 0.3704], ["In", 0.2443, 0.9963, 0.3694], ["In", 0.9965, 0.7455, 0.3728], ["In", 0.2517, 0.5015, 0.3731], ["In", 0.4952, 0.2482, 0.3695], ["In", 0.7523, 0.0024, 0.3704], ["In", 0.5051, 0.7542, 0.3688], ["In", 0.7629, 0.514, 0.3709], ["As", 0.125, 0.125, 0.3231], ["As", 0.375, 0.375, 0.3231], ["As", 0.125, 0.625, 0.3231], ["As", 0.375, 0.875, 0.3231], ["As", 0.625, 0.125, 0.3231], ["As", 0.875, 0.375, 0.3231], ["As", 0.625, 0.625, 0.3231], ["As", 0.875, 0.875, 0.3231], ["In", 0.0, 0.0, 0.2769], ["In", 0.25, 0.25, 0.2769], ["In", 0.0, 0.5, 0.2769], ["In", 0.25, 0.75, 0.2769], ["In", 0.5, 0.0, 0.2769], ["In", 0.75, 0.25, 0.2769], ["In", 0.5, 0.5, 0.2769], ["In", 0.75, 0.75, 0.2769], ["As", 0.125, 0.375, 0.2308], ["As", 0.375, 0.125, 0.2308], ["As", 0.125, 0.875, 0.2308], ["As", 0.375, 0.625, 0.2308], ["As", 0.625, 0.375, 0.2308], ["As", 0.875, 0.125, 0.2308], ["As", 0.625, 0.875, 0.2308], ["As", 0.875, 0.625, 0.2308], ["In", 0.0, 0.25, 0.1846], ["In", 0.25, 0.0, 0.1846], ["In", 0.0, 0.75, 0.1846], ["In", 0.25, 0.5, 0.1846], ["In", 0.5, 0.25, 0.1846], ["In", 0.75, 0.0, 0.1846], ["In", 0.5, 0.75, 0.1846], ["In", 0.75, 0.5, 0.1846], ["As", 0.125, 0.125, 0.1385], ["As", 0.375, 0.375, 0.1385], ["As", 0.125, 0.625, 0.1385], ["As", 0.375, 0.875, 0.1385], ["As", 0.625, 0.125, 0.1385], ["As", 0.875, 0.375, 0.1385], ["As", 0.625, 0.625, 0.1385], ["As", 0.875, 0.875, 0.1385], ["In", 0.9981, 0.0026, 0.0921], ["In", 0.2496, 0.2537, 0.088], ["In", 0.0138, 0.4836, 0.0905], ["In", 0.2566, 0.7396, 0.0926], ["In", 0.5003, 0.0005, 0.0928], ["In", 0.7526, 0.2539, 0.089], ["In", 0.5026, 0.4967, 0.0903], ["In", 0.7554, 0.7415, 0.0924], ["As", 0.1147, 0.3553, 0.0358], ["As", 0.3879, 0.1289, 0.044], ["As", 0.1326, 0.8743, 0.0494], ["As", 0.3674, 0.6089, 0.0421], ["As", 0.6354, 0.384, 0.039], ["As", 0.87, 0.1147, 0.0402], ["As", 0.6246, 0.8679, 0.0499], ["As", 0.8774, 0.6051, 0.0476], ["In", 0.0222, 0.1516, 0.9852], ["In", 0.2766, 0.9769, 0.0037], ["In", 0.9768, 0.7673, 0.0137], ["In", 0.2299, 0.4947, 0.9897], ["In", 0.5318, 0.2323, 0.9955], ["In", 0.738, 0.9826, 0.9966], ["In", 0.4945, 0.7522, 0.005], ["In", 0.7715, 0.5001, 0.9877], ["O", 0.6878, 0.9042, 0.9406], ["Sc", 0.7603, 0.9584, 0.6908], ["O", 0.1464, 0.1434, 0.6702], ["O", 0.4736, 0.6981, 0.9456], ["Sc", 0.3462, 0.5093, 0.7254], ["O", 0.5881, 0.2383, 0.7445], ["Sc", 0.6379, 0.7808, 0.6178], ["O", 0.5052, 0.8377, 0.5887], ["Ta", 0.2398, 0.0975, 0.625], ["O", 0.5175, 0.4415, 0.8262], ["O", 0.8372, 0.0843, 0.662], ["Ta", 0.0107, 0.4681, 0.6596], ["O", 0.2625, 0.2624, 0.7277], ["Sc", 0.1447, 0.0164, 0.825], ["O", 0.9864, 0.012, 0.9461], ["O", 0.1827, 0.6719, 0.4941], ["Sc", 0.5143, 0.9561, 0.7128], ["Sc", 0.3685, 0.7381, 0.7502], ["O", 0.6951, 0.9275, 0.8196], ["O", 0.6196, 0.0993, 0.9691], ["O", 0.2686, 0.7169, 0.6402], ["O", 0.5306, 0.7003, 0.6482], ["Ta", 0.3592, 0.4342, 0.8123], ["Ta", 0.2352, 0.3535, 0.8854], ["Sc", 0.7664, 0.5802, 0.8789], ["O", 0.7329, 0.3228, 0.6581], ["Ta", 0.7974, 0.9251, 0.544], ["O", 0.5587, 0.4567, 0.6107], ["Sc", 0.6141, 0.2983, 0.8028], ["Sc", 0.516, 0.9806, 0.9377], ["Sc", 0.0983, 0.0845, 0.7251], ["Sc", 0.0023, 0.4941, 0.837], ["O", 0.1081, 0.5921, 0.6668], ["Sc", 0.1581, 0.3211, 0.7682], ["Sc", 0.2291, 0.0677, 0.9223], ["O", 0.0089, 0.7874, 0.6388], ["O", 0.9445, 0.2256, 0.5949], ["O", 0.6262, 0.9031, 0.6642], ["O", 0.1083, 0.0922, 0.4983], ["Sc", 0.6876, 0.9406, 0.8791], ["O", 0.2303, 0.4728, 0.7697], ["O", 0.7758, 0.4206, 0.571], ["O", 0.8194, 0.4001, 0.4927], ["Sc", 0.8444, 0.6794, 0.7241], ["Sc", 0.064, 0.6235, 0.9215], ["O", 0.3784, 0.5886, 0.8002], ["O", 0.7344, 0.168, 0.8031], ["O", 0.199, 0.0766, 0.7728], ["O", 0.3894, 0.0758, 0.9243], ["Sc", 0.431, 0.8597, 0.8333], ["O", 0.7817, 0.6208, 0.9435], ["O", 0.1486, 0.5956, 0.5765], ["O", 0.4864, 0.1618, 0.81], ["O", 0.5471, 0.7306, 0.8217], ["O", 0.3336, 0.4405, 0.5859], ["O", 0.6643, 0.006, 0.7343], ["O", 0.6913, 0.6903, 0.7502], ["O", 0.3345, 0.2241, 0.6461], ["Sc", 0.398, 0.8139, 0.6396], ["Sc", 0.5445, 0.7068, 0.8893], ["Sc", 0.3673, 0.0662, 0.7808], ["O", 0.7391, 0.6375, 0.5878], ["Sc", 0.0984, 0.5668, 0.7483], ["O", 0.6516, 0.4329, 0.7644], ["Sc", 0.5342, 0.8942, 0.5346], ["O", 0.1291, 0.7461, 0.8821], ["O", 0.606, 0.5521, 0.8939], ["O", 0.3669, 0.7347, 0.8768], ["O", 0.929, 0.528, 0.7131], ["O", 0.4127, 0.8875, 0.977], ["O", 0.8396, 0.8436, 0.9916], ["O", 0.4782, 0.9409, 0.779], ["Sc", 0.8878, 0.1492, 0.7837], ["O", 0.978, 0.1029, 0.8355], ["O", 0.1112, 0.0045, 0.8841], ["Ta", 0.6658, 0.3529, 0.7135], ["Sc", 0.5778, 0.5731, 0.7909], ["Sc", 0.6103, 0.1545, 0.5514], ["Sc", 0.2072, 0.3094, 0.6729], ["O", 0.9405, 0.3237, 0.6689], ["O", 0.9947, 0.2828, 0.5215], ["O", 0.4223, 0.0858, 0.723], ["O", 0.0919, 0.6279, 0.8111], ["O", 0.8886, 0.7667, 0.7905], ["O", 0.5195, 0.0515, 0.5145], ["Sc", 0.7794, 0.5452, 0.5339], ["O", 0.9913, 0.7461, 0.9492], ["O", 0.2336, 0.1991, 0.8865], ["O", 0.3039, 0.7955, 0.8019], ["O", 0.0115, 0.4302, 0.7836], ["O", 0.9262, 0.0154, 0.5516], ["O", 0.4793, 0.6125, 0.7338], ["Sc", 0.9388, 0.3627, 0.7324], ["O", 0.0367, 0.7968, 0.5501], ["O", 0.7651, 0.7034, 0.6682], ["Ta", 0.943, 0.0563, 0.891], ["O", 0.9048, 0.5332, 0.627], ["O", 0.9426, 0.627, 0.8726], ["Sc", 0.6662, 0.1956, 0.9115], ["O", 0.9468, 0.022, 0.7519], ["Sc", 0.2365, 0.5484, 0.6252], ["O", 0.4125, 0.8594, 0.4906], ["O", 0.025, 0.7172, 0.7302], ["O", 0.8594, 0.8488, 0.7176], ["O", 0.6776, 0.6073, 0.4905], ["O", 0.0204, 0.2222, 0.7537], ["O", 0.3291, 0.9743, 0.6305], ["O", 0.2453, 0.6534, 0.727], ["O", 0.2165, 0.1767, 0.5772], ["O", 0.1842, 0.1125, 0.9772], ["Sc", 0.6079, 0.6476, 0.6973], ["Ta", 0.9377, 0.3687, 0.9177], ["O", 0.7247, 0.5959, 0.8219], ["O", 0.7352, 0.2024, 0.5926], ["O", 0.8303, 0.843, 0.5912], ["O", 0.2459, 0.316, 0.8193], ["O", 0.9557, 0.569, 0.5213], ["O", 0.3237, 0.4495, 0.6691], ["O", 0.0795, 0.3939, 0.8774], ["Ta", 0.9886, 0.8659, 0.7515], ["O", 0.1031, 0.9108, 0.7149], ["Sc", 0.4444, 0.3652, 0.6303], ["Sc", 0.3195, 0.7567, 0.9345], ["Sc", 0.87, 0.6929, 0.6228], ["O", 0.7928, 0.0839, 0.8952], ["O", 0.1277, 0.4084, 0.6294], ["Sc", 0.8137, 0.7809, 0.9361], ["O", 0.5517, 0.2989, 0.9378], ["O", 0.3268, 0.0185, 0.8398], ["Ta", 0.3894, 0.3641, 0.5413], ["O", 0.2557, 0.3948, 0.9382], ["O", 0.4752, 0.4535, 0.5103], ["O", 0.6832, 0.8261, 0.5201], ["O", 0.0068, 0.4797, 0.9468], ["Sc", 0.062, 0.1508, 0.5561], ["O", 0.3955, 0.3303, 0.8704], ["O", 0.2868, 0.3036, 0.5075], ["O", 0.1065, 0.0204, 0.6043], ["O", 0.8123, 0.3607, 0.9504], ["O", 0.6459, 0.3004, 0.8656], ["O", 0.8604, 0.8948, 0.4887], ["O", 0.6738, 0.5024, 0.6885], ["Sc", 0.1347, 0.751, 0.6779], ["O", 0.4105, 0.8332, 0.7026], ["Sc", 0.4306, 0.2489, 0.7194], ["O", 0.5754, 0.0814, 0.8857], ["Sc", 0.4185, 0.1499, 0.8687], ["Sc", 0.2562, 0.667, 0.8369], ["O", 0.1014, 0.407, 0.7109], ["O", 0.7231, 0.7576, 0.8791], ["O", 0.9783, 0.2139, 0.9206], ["O", 0.5245, 0.335, 0.6827], ["O", 0.6769, 0.001, 0.5631], ["Sc", 0.7062, 0.4795, 0.6235], ["O", 0.2209, 0.898, 0.9442], ["O", 0.7172, 0.2064, 0.5121], ["O", 0.0672, 0.8831, 0.8037], ["Sc", 0.6247, 0.0514, 0.7897], ["Sc", 0.0001, 0.7528, 0.8375], ["Sc", 0.0045, 0.9023, 0.5954], ["O", 0.4802, 0.2627, 0.5676], ["O", 0.7995, 0.2861, 0.7361], ["Ta", 0.0805, 0.6592, 0.5343], ["Sc", 0.7186, 0.7605, 0.8091], ["O", 0.2685, 0.502, 0.8587], ["O", 0.4172, 0.3852, 0.7604], ["O", 0.5258, 0.8798, 0.8865], ["Ta", 0.8371, 0.2185, 0.6362], ["O", 0.8682, 0.4277, 0.872], ["Sc", 0.8368, 0.2858, 0.5467], ["Sc", 0.5407, 0.4036, 0.8895], ["O", 0.2099, 0.6347, 0.9522], ["O", 0.92, 0.897, 0.8847], ["Sc", 0.073, 0.8718, 0.921]]}, "definitions": "The barrier for holes is the channel's valence edge less the insulator's, and that for electrons is the insulator's conduction edge less the channel's. By our own rule, the glass's valence edge passes over one filled level for every 20 anions, which in oxides usually puts it 0.2 to 0.7 eV under the highest, and with nitrogen can put it further. Its conduction edge passes over up to as many empty levels that are spread over fewer than ten atoms.", "run_times": ["r²SCAN and HSE06 on the channel's crystal in our DFT code (8 atoms): 52 s on 16 vCPUs (AMD EPYC).", "melt, quench and vibrations of the glass with PET-MAD, 5 runs (108 atoms): 968 to 1,028 s each on 4 vCPUs (Intel Xeon).", "r²SCAN relaxation of the glass in our DFT code, 5 runs (108 atoms): 245 to 744 s each on 16 vCPUs (AMD EPYC).", "levels of the glass in our DFT code, once with HSE06 and twice with dielectric-dependent PBE0, 5 runs (108 atoms): 273 to 630 s each on 16 vCPUs (AMD EPYC, Intel Xeon).", "melt and quench of the insulator on the channel with PET-MAD, 10 runs (262 atoms): 671 to 1,793 s each on 16 vCPUs (AMD EPYC, Intel Xeon).", "r²SCAN relaxation of the stack in our DFT code, 10 runs (262 atoms): 370 to 686 s each on 16 vCPUs (AMD EPYC, Intel Xeon).", "melt, quench and vibrations of the glass with PET-MAD, with no result as it passed its time limit: 14,404 s on 4 vCPUs (Intel Xeon)."]}